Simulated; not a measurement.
{"formula": "NaBi2Sb3O11", "space_group": "Pn-3", "property": "spin–orbit splittings at the band edges", "method": {"name": "r²SCAN with spin–orbit coupling", "program": "dft", "known_error": "In our tests on 11 semiconductors with no atom heavier than tellurium, r²SCAN's split-off energies were typically 5% under the measured ones (in Carrier and Wei, arXiv:cond-mat/0403409), while its gaps are usually too narrow, and its spin splittings have had only one test against measurement (Sakano et al., arXiv:1205.3005)."}, "notes": ["The bands, and so the gap, were made self-consistent with spin–orbit coupling, with no atom moved.", "The crystal has an inversion, which with time reversal keeps every level twofold, so no band's spins are split."], "values": {"r²SCAN_gap_without_the_coupling_eV": 3.33, "r²SCAN_gap_with_the_coupling_eV": 3.31, "valence_top_at": "R", "conduction_bottom_at": "R", "valence_spin_splitting_meV": 0, "valence_spin_splitting_coefficient_α_eV_Å": 0, "conduction_spin_splitting_meV": 0, "conduction_spin_splitting_coefficient_α_eV_Å": 0}, "structure": {"origin_choice": 2, "cell": {"a": 9.526}, "sites": [["Na", "4b", 0, 0, 0], ["Bi", "8e", 0.3764, 0.3764, 0.3764], ["Sb", "12g", 0.0892, 0.75, 0.25], ["O", "8e", 0.1478, 0.1478, 0.1478], ["O", "12f", 0.6132, 0.25, 0.25], ["O", "24h", 0.04, 0.0898, 0.7505]], "relaxed_in": "r²SCAN", "starting_structure": "a measured one from the Crystallography Open Database"}, "ground_state": {"method": "r²SCAN", "program": "dft", "energy_above_hull_meV_per_atom": 0, "magnetic_order": "none"}, "notes_on_the_results": {"notes": ["Without the coupling, the valence edge at R is a threefold level. With it, the second pair of levels there lies under 1 meV lower than the first, and the third 33 meV lower. The closest fit to one threefold level has a split-off energy of 33 meV. That doesn't count as a value, since without the coupling another level lies only 205 meV beyond it, and may be among those pairs.", "Without the coupling, the conduction edge isn't a threefold level that lies clear of the other bands, so it gets no split-off energy.", "The remaining notes are on the crystal's structure and ground state.", "Without spin–orbit coupling, a wide gap in r²SCAN of an oxide of Bi is typically within about 10% of the measured edge of absorption."]}, "run_times": {"this_property": ["r²SCAN+SOC single point with band energies (68 atoms, 3×3×3 k-mesh, with a search for the band edges over many further k-points): 61 s on 16 vCPUs (AMD EPYC)."]}}